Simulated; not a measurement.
{"material": "amorphous Ta₀.₆Mg₀.₄O₁.₉ on 4H-SiC", "family": "amorphous insulators on GaN and silicon carbide", "design": {"channel": "4H-SiC", "host": "Ta", "guest": "Mg", "share": 0.4, "nitrogen": 0}, "what": "one cell of amorphous Ta₀.₆Mg₀.₄O₁.₉", "formula": "Mg15Ta22O70", "method": "Quenched from the melt with the learned potential PET-MAD, which also gave the vibrations, and relaxed with its cell in r²SCAN (our DFT code). The gap with vibrations is from one snapshot, so its difference from the gap at rest is noisy. A gap is at Γ. It passes over one filled level for every 20 anions, and up to as many empty ones that are spread over fewer than ten atoms. The optical permittivity is from r²SCAN in VASP.", "check_against_measurements": {"summary": "Barriers for holes were compared with 18 photoemission values from three groups, mostly of simple oxides on GaN. A change of insulator within one group's values was 0.63 eV off, against 1.03 eV for predicting no change, but among the metal oxides alone it was hardly better than predicting no change. Barriers for electrons failed the same check (1.6 eV off, no better than no change), and oxynitrides, the interface's own dipole and the other properties are unchecked.", "properties": {"barrier for holes": {"bar": "missed, with an error in a change of 0.63 eV, where 0.5 was allowed and predicting no change gives 1.03", "least_change_taken_as_resolved": "0.65 eV"}}, "failed": {"barrier for electrons": "an error in a change of 1.63 eV, against a bar of 0.50 and 1.60 for predicting no change"}}, "known_limit": "Against 12 measured cases on GaN and SiC, ten of this method's conduction edges were within about 0.8 eV, as often high as low. MgO's was about 3 eV too low, and that of an oxide of Al and Ti 1.5 eV too high. So a change in the barrier for electrons between insulators was no better than predicting none.", "caveats": ["By our own rule, a cell is partly crystallised if its cations' strongest Bragg peak is over half a perfect crystal's. Glassy ones have 0.15 to 0.4 of it, and some lie between.", "The hybrid's gaps of these glasses can miss those of real films by about 2 eV either way. Silica's is 9.9 eV against a measured 8.9 (Afanas'ev and Stesmans, 2000), and MgO's barriers on GaN are 2.3 eV for holes and 0.1 for electrons, against a measured 1.2 and 2.8 (Supardan and colleagues, 2019)."], "quench_ps": 14.4, "partly_crystallised": false, "density_g_cm3": 5.775, "optical_permittivity_zz": 3.411, "gap_ev": {"r2scan": 4.33, "hse06": 5.441, "dielectric_dependent_pbe0": 6.624, "dielectric_dependent_pbe0_with_vibrations": 6.271}, "cations": {"Mg": {"anions_around": 4.533, "median_bond_angstrom": 2.006}, "Ta": {"anions_around": 5.455, "median_bond_angstrom": 1.955}}, "largest_force_left_ev_angstrom": 0.062, "structure_from_learned_potential": {"lattice_angstrom": [[11.64, 0.0, 0.0], [0.0, 11.64, 0.0], [0.0, 0.0, 11.64]], "sites_fractional": [["Ta", 0.5226, 0.5946, 0.0223], ["Ta", 0.4207, 0.3025, 0.3888], ["Mg", 0.5949, 0.3242, 0.1351], ["O", 0.9834, 0.9529, 0.9805], ["O", 0.1858, 0.6473, 0.7618], ["Ta", 0.9031, 0.8993, 0.8391], ["O", 0.5393, 0.9334, 0.8639], ["Ta", 0.1691, 0.2891, 0.6115], ["O", 0.1963, 0.4867, 0.6187], ["O", 0.0182, 0.9367, 0.7216], ["O", 0.2828, 0.6342, 0.4773], ["Ta", 0.3537, 0.512, 0.5479], ["O", 0.3847, 0.547, 0.0927], ["Ta", 0.322, 0.0377, 0.5386], ["O", 0.0782, 0.6965, 0.082], ["O", 0.9072, 0.962, 0.484], ["O", 0.0731, 0.1678, 0.5992], ["O", 0.2098, 0.9371, 0.6145], ["O", 0.6686, 0.9706, 0.3787], ["Ta", 0.26, 0.4482, 0.0341], ["O", 0.0429, 0.3712, 0.7039], ["Mg", 0.3608, 0.7515, 0.39], ["O", 0.5443, 0.5234, 0.8801], ["O", 0.2682, 0.8609, 0.0111], ["O", 0.4605, 0.997, 0.6001], ["Ta", 0.9001, 0.2637, 0.2034], ["Ta", 0.2286, 0.9496, 0.2872], ["Ta", 0.6046, 0.5412, 0.7237], ["O", 0.6262, 0.7225, 0.048], ["Mg", 0.633, 0.8004, 0.8988], ["Mg", 0.0966, 0.5961, 0.52], ["O", 0.7706, 0.1672, 0.4951], ["O", 0.1704, 0.4912, 0.1662], ["O", 0.1603, 0.0198, 0.413], ["O", 0.0664, 0.2755, 0.1942], ["O", 0.8501, 0.3119, 0.8111], ["Mg", 0.942, 0.0124, 0.1342], ["O", 0.1116, 0.4443, 0.9574], ["O", 0.7303, 0.5191, 0.3601], ["Ta", 0.6693, 0.665, 0.398], ["Mg", 0.3089, 0.1958, 0.8152], ["O", 0.6304, 0.1686, 0.6978], ["O", 0.9842, 0.5408, 0.8228], ["O", 0.9304, 0.3886, 0.3116], ["Mg", 0.981, 0.5452, 0.0087], ["Mg", 0.3193, 0.2147, 0.1766], ["O", 0.5635, 0.2662, 0.4629], ["Mg", 0.5425, 0.912, 0.4716], ["O", 0.9383, 0.5384, 0.5752], ["O", 0.2315, 0.3336, 0.7724], ["Mg", 0.1499, 0.6491, 0.2314], ["O", 0.583, 0.3971, 0.6572], ["O", 0.8628, 0.615, 0.1173], ["O", 0.0808, 0.7478, 0.5859], ["O", 0.8024, 0.3681, 0.5866], ["Ta", 0.1143, 0.3944, 0.3088], ["Ta", 0.8968, 0.4513, 0.7065], ["O", 0.8038, 0.8035, 0.9517], ["O", 0.3229, 0.345, 0.5325], ["O", 0.3629, 0.9204, 0.4073], ["O", 0.7843, 0.7477, 0.4722], ["O", 0.8915, 0.1133, 0.273], ["O", 0.4461, 0.7284, 0.9322], ["Ta", 0.1099, 0.8424, 0.0275], ["O", 0.6594, 0.2773, 0.9841], ["Ta", 0.6674, 0.2673, 0.5855], ["Mg", 0.0503, 0.0082, 0.5578], ["O", 0.8853, 0.1666, 0.0541], ["O", 0.434, 0.577, 0.6749], ["O", 0.0906, 0.5527, 0.3566], ["O", 0.3325, 0.0487, 0.8808], ["O", 0.3632, 0.1541, 0.4255], ["Ta", 0.3813, 0.9, 0.891], ["O", 0.2885, 0.1608, 0.6477], ["Mg", 0.769, 0.4876, 0.1945], ["Mg", 0.3532, 0.6549, 0.8072], ["O", 0.0756, 0.799, 0.8708], ["Mg", 0.8582, 0.4548, 0.4498], ["O", 0.3132, 0.8233, 0.7683], ["Ta", 0.8047, 0.0436, 0.4026], ["O", 0.472, 0.2759, 0.2347], ["O", 0.861, 0.7746, 0.7295], ["O", 0.2448, 0.7815, 0.2717], ["O", 0.694, 0.7213, 0.2507], ["Ta", 0.1418, 0.8156, 0.7094], ["O", 0.2976, 0.514, 0.8858], ["O", 0.6584, 0.6112, 0.5747], ["Ta", 0.1486, 0.4884, 0.7927], ["O", 0.7581, 0.5196, 0.7702], ["O", 0.63, 0.7125, 0.7579], ["O", 0.6158, 0.4958, 0.1127], ["O", 0.1065, 0.3434, 0.4607], ["O", 0.6623, 0.8947, 0.612], ["O", 0.0976, 0.9358, 0.1714], ["O", 0.2693, 0.3328, 0.2994], ["Mg", 0.62, 0.0094, 0.7325], ["O", 0.8796, 0.3953, 0.0575], ["O", 0.3047, 0.0531, 0.1989], ["Ta", 0.8125, 0.282, 0.9606], ["O", 0.7851, 0.9946, 0.8103], ["O", 0.5256, 0.7402, 0.4233], ["O", 0.7449, 0.3088, 0.2135], ["Ta", 0.7361, 0.7586, 0.6339], ["O", 0.4509, 0.4717, 0.4225], ["O", 0.3092, 0.2989, 0.031], ["Ta", 0.7834, 0.7542, 0.1132], ["O", 0.8525, 0.879, 0.1776]]}, "structure_after_r2scan": {"lattice_angstrom": [[11.645, -0.104, 0.063], [-0.104, 11.654, -0.03], [0.063, -0.03, 11.581]], "sites_fractional": [["Ta", 0.5211, 0.5969, 0.0243], ["Ta", 0.421, 0.305, 0.3873], ["Mg", 0.5945, 0.325, 0.1324], ["O", 0.9873, 0.955, 0.9807], ["O", 0.1868, 0.649, 0.7616], ["Ta", 0.9049, 0.9016, 0.8406], ["O", 0.5427, 0.9348, 0.8659], ["Ta", 0.1695, 0.2878, 0.6122], ["O", 0.1985, 0.4876, 0.6193], ["O", 0.0227, 0.9382, 0.7234], ["O", 0.2845, 0.6356, 0.4782], ["Ta", 0.3554, 0.5148, 0.5475], ["O", 0.3825, 0.5472, 0.0945], ["Ta", 0.3257, 0.0403, 0.5392], ["O", 0.0777, 0.6961, 0.0824], ["O", 0.9061, 0.9618, 0.4857], ["O", 0.0746, 0.1648, 0.6012], ["O", 0.2129, 0.9382, 0.6141], ["O", 0.6697, 0.9652, 0.3751], ["Ta", 0.2585, 0.4467, 0.0333], ["O", 0.0427, 0.3716, 0.7026], ["Mg", 0.3607, 0.753, 0.388], ["O", 0.5429, 0.5227, 0.8826], ["O", 0.2686, 0.8624, 0.0119], ["O", 0.4637, 0.0011, 0.5971], ["Ta", 0.8974, 0.2639, 0.2019], ["Ta", 0.2298, 0.9489, 0.2861], ["Ta", 0.6046, 0.54, 0.7259], ["O", 0.6247, 0.7265, 0.0524], ["Mg", 0.632, 0.8015, 0.9016], ["Mg", 0.099, 0.596, 0.522], ["O", 0.7649, 0.1623, 0.4966], ["O", 0.1687, 0.4908, 0.1661], ["O", 0.1585, 0.0169, 0.4111], ["O", 0.0645, 0.2755, 0.1928], ["O", 0.8505, 0.3095, 0.8082], ["Mg", 0.9431, 0.0134, 0.1346], ["O", 0.1104, 0.4439, 0.9575], ["O", 0.7292, 0.5161, 0.3613], ["Ta", 0.6661, 0.6601, 0.4009], ["Mg", 0.3082, 0.1988, 0.8187], ["O", 0.6285, 0.1705, 0.7018], ["O", 0.9847, 0.5399, 0.8223], ["O", 0.9305, 0.3881, 0.3115], ["Mg", 0.9795, 0.5448, 0.0069], ["Mg", 0.318, 0.2153, 0.1748], ["O", 0.562, 0.2685, 0.462], ["Mg", 0.5435, 0.91, 0.472], ["O", 0.9396, 0.5365, 0.5751], ["O", 0.2284, 0.3329, 0.7728], ["Mg", 0.1476, 0.6482, 0.2312], ["O", 0.5809, 0.3961, 0.6592], ["O", 0.8609, 0.614, 0.1143], ["O", 0.0818, 0.7487, 0.5861], ["O", 0.8005, 0.3666, 0.5854], ["Ta", 0.1137, 0.3933, 0.3094], ["Ta", 0.8958, 0.4494, 0.7065], ["O", 0.8041, 0.8049, 0.9516], ["O", 0.3237, 0.3473, 0.5318], ["O", 0.3635, 0.9218, 0.4057], ["O", 0.783, 0.7459, 0.4711], ["O", 0.8882, 0.1141, 0.2731], ["O", 0.4474, 0.7292, 0.9329], ["Ta", 0.1098, 0.8426, 0.0282], ["O", 0.6581, 0.275, 0.9822], ["Ta", 0.6645, 0.2664, 0.5859], ["Mg", 0.0522, 0.0048, 0.5572], ["O", 0.8822, 0.1644, 0.0536], ["O", 0.4357, 0.5785, 0.6759], ["O", 0.0911, 0.5509, 0.3585], ["O", 0.335, 0.0493, 0.8774], ["O", 0.3609, 0.1559, 0.4232], ["Ta", 0.3835, 0.9024, 0.8916], ["O", 0.2908, 0.1629, 0.6487], ["Mg", 0.7661, 0.488, 0.1936], ["Mg", 0.3532, 0.6569, 0.8078], ["O", 0.0737, 0.7978, 0.8709], ["Mg", 0.8575, 0.4555, 0.449], ["O", 0.316, 0.8251, 0.768], ["Ta", 0.8042, 0.0403, 0.4035], ["O", 0.4708, 0.2757, 0.2324], ["O", 0.8624, 0.7782, 0.7279], ["O", 0.244, 0.7811, 0.2706], ["O", 0.6953, 0.715, 0.2527], ["Ta", 0.1439, 0.8161, 0.7101], ["O", 0.2965, 0.5143, 0.885], ["O", 0.6576, 0.6102, 0.5761], ["Ta", 0.1475, 0.489, 0.7925], ["O", 0.7581, 0.5182, 0.7709], ["O", 0.6325, 0.7124, 0.7601], ["O", 0.6142, 0.4974, 0.1116], ["O", 0.1066, 0.3412, 0.4615], ["O", 0.6626, 0.8956, 0.6134], ["O", 0.0971, 0.9357, 0.1721], ["O", 0.2692, 0.3343, 0.2981], ["Mg", 0.6274, 0.0114, 0.7359], ["O", 0.8788, 0.393, 0.054], ["O", 0.3059, 0.0529, 0.196], ["Ta", 0.8113, 0.2779, 0.9584], ["O", 0.7898, 0.9981, 0.8122], ["O", 0.5241, 0.7389, 0.4243], ["O", 0.7435, 0.3104, 0.2115], ["Ta", 0.7364, 0.7609, 0.6342], ["O", 0.4537, 0.4742, 0.4207], ["O", 0.307, 0.2974, 0.0267], ["Ta", 0.7832, 0.753, 0.1141], ["O", 0.8534, 0.8783, 0.1779]]}, "run_times": ["r²SCAN and HSE06 on the channel's crystal in our DFT code (8 atoms): 8 s on 16 vCPUs (Intel Xeon).", "melt, quench and vibrations of the glass with PET-MAD, 6 runs (107 atoms): 2,184 to 2,443 s each on 4 vCPUs (AMD EPYC).", "r²SCAN relaxation of the glass in our DFT code, 6 runs (107 atoms): 145 to 549 s each on 16 vCPUs (AMD EPYC, Intel Xeon).", "levels of the glass in our DFT code, once with HSE06 and twice with dielectric-dependent PBE0, 6 runs (107 atoms): 219 to 254 s each on 16 vCPUs (AMD EPYC).", "melt and quench of the insulator on the channel with PET-MAD, 10 runs (276 atoms): 1,076 to 2,020 s each on 16 vCPUs (AMD EPYC).", "r²SCAN relaxation of the stack in our DFT code, 10 runs (372 atoms): 236 to 366 s each on 16 vCPUs (AMD EPYC, Intel Xeon)."]}